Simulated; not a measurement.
{"formula": "ScB3O6", "space_group": "C2", "property": "refractive index and optical absorption", "method": {"name": "r²SCAN by independent particles, moved to HSE06's gap, without excitons, local fields, phonons or spin–orbit coupling", "program": "dft", "known_error": "In our tests on 54 crystals with direct gaps over 1.2 eV, it missed the refractive index measured below the gap by 3% on average, while Abbe numbers were about a quarter too high, and absorption near the edge was often only half the measured."}, "notes": ["The onsets share the error of HSE06's gap. In our tests on 19 crystals other than halides to which it gave over 6 eV, HSE06 missed the measured gap, mostly an edge of absorption, by 0.65 eV on average, and was usually too narrow.", "Coordinates of k are in the reciprocal axes of the conventional cell.", "The remaining notes are on the crystal's structure and ground state.", "The gap in r²SCAN is typically 20 to 30% too narrow, by our tests."], "structure": {"cell": {"a": 6.078, "b": 5.854, "c": 6.479, "beta": 94.95}, "sites": [["Sc", "2a", 0, 0, 0], ["B", "2b", 0, 0.8787, 0.5], ["B", "4c", 0.2181, 0.1877, 0.7052], ["O", "4c", 0.0531, 0.0212, 0.6874], ["O", "4c", 0.1869, 0.7414, 0.4657], ["O", "4c", 0.2458, 0.7659, 0.0943]], "relaxed_in": "r²SCAN", "starting_structure": "a calculated one, made by putting other elements into a structure from the Materials Project or the Crystallography Open Database and relaxing it with the learned potential PET-OMat"}, "values": {"refractive_index_at_long_wavelengths": 1.62, "electronic_permittivity": 2.63, "refractive_index_at_589_nm": 1.64, "refractive_index_at_589_nm_by_polarisation": {"along b": 1.6, "at 24° from a": 1.61, "at 19° from c": 1.7}, "birefringence_at_long_wavelengths": 0.095, "birefringence_at_589_nm": 0.098, "abbe_number": 58, "onset_of_direct_absorption_at_1_per_μm_eV": 6.65, "onset_above_band_gap_eV": 0.43, "onset_of_direct_absorption_at_10_per_μm_eV": 6.87, "direct_absorption_at_589_nm_per_μm": 0, "efficiency_of_an_ideal_solar_cell_0.5_μm_thick_by_direct_absorption_percent": 0.0}, "ground_state": {"method": "r²SCAN", "program": "dft", "energy_above_hull_meV_per_atom": 42, "magnetic_order": "none"}, "notes_on_the_results": {"notes": ["Every transition is moved up by 1.44 eV, which makes the least direct gap 6.52 eV, as in HSE06. The band gap in HSE06 is 6.21 eV, and without phonons nothing is absorbed between the two.", "The transition across r²SCAN's least direct gap, at the zone-boundary point k = (1, 0, 0), is weak: its Kane energy 2|p|²/m is 0.03 eV, as a mean over polarisations. No transition at that point up to 3.0 eV higher has a mean Kane energy of 1 eV.", "Some polarisation reaches 1 per μm at 6.63 eV, and at 6.74 eV all of them do, a spread of 0.11 eV. The first polarisation lies at 30° from a and the last at 15° from c, 80° apart.", "Up to 14 eV, the mean ε₂, smoothed, has peaks of 2.0 at 7.4 eV, 2.6 at 9.8 eV, 3.2 at 11.1 eV and 2.0 at 12.3 eV."]}, "run_times": {"this_property": ["HSE06 single point with band energies (10 atoms, 48 k-points, bands at 4 k-points): 16 s on 16 vCPUs (AMD EPYC).", "r²SCAN single point with independent-particle optics, 2 runs (10 atoms, 147 k-points): 15 s (1 k-point for the optics, 23 empty bands) and 1.8 min (33 empty bands) on 4 vCPUs (AMD EPYC).", "Together these used 13 vCPU-minutes."]}}